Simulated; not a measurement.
{"formula": "Zr8FeIr3", "space_group": "C222", "property": "Mössbauer parameters", "of": {"nucleus": "193Ir"}, "method": {"name": "r²SCAN", "program": "dft", "known_error": "These runs use the DFT code's usual PAW data, as the ground state did."}, "notes": ["The hyperfine field rests on the calculated magnetic order, leaves out its orbital and dipolar parts, which can be as large, and isn't given as a value. It has hardly been tested at this nucleus, and may be several times off.", "Spin–orbit coupling is left out, which can move the gradients at and beside Ir. In our tests it moved some heavy elements' by next to nothing, and Bi's in Bi₂Se₃ by over half.", "The gradients are those of the magnetic state, whose order, uneven filling of the orbitals or slight distortion can give a site a gradient or an asymmetry that the structure's symmetry forbids.", "The remaining notes are on the crystal's structure and ground state.", "r²SCAN puts the magnetic metals Cr, Fe and Co too low in energy beside many of their compounds, so one that has been made can seem unstable, most of all where that element is among its competing phases.", "r²SCAN can give a metal moments that are too large, or that the real one lacks, and can choose the wrong order."], "caution": "The crystal's structure or ground state is in some doubt; see the notes after the results.", "structure": {"cell": {"a": 5.775, "b": 9.138, "c": 9.14}, "sites": [["Zr", "4k", 0.25, 0.25, 0.0738], ["Zr", "4k", 0.25, 0.25, 0.4239], ["Zr", "8l", 0.247, 0.0745, 0.7541], ["Fe", "2a", 0, 0, 0], ["Ir", "2b", 0, 0.5, 0], ["Ir", "2c", 0.5, 0, 0.5], ["Ir", "2d", 0, 0, 0.5]], "relaxed_in": "r²SCAN", "starting_structure": "a calculated one, made by putting other elements into a structure from the Materials Project or the Crystallography Open Database and relaxing it with the learned potential PET-OMat"}, "values": {"sites": {"Ir1": {"isomer_shift_mm_per_s": 2.77, "quadrupole_splitting_mm_per_s": -2.77, "Vzz_1e21_V_per_m2": -17.9, "asymmetry": 0.15, "Vzz_axis": "along a (towards a neighbouring Fe)", "contact_hyperfine_field_T": null}, "Ir2": {"isomer_shift_mm_per_s": 2.33, "quadrupole_splitting_mm_per_s": -2.63, "Vzz_1e21_V_per_m2": -17.0, "asymmetry": 0.09, "Vzz_axis": "along a (towards a neighbouring Ir)", "contact_hyperfine_field_T": null}, "Ir3": {"isomer_shift_mm_per_s": 2.38, "quadrupole_splitting_mm_per_s": -2.42, "Vzz_1e21_V_per_m2": -15.7, "asymmetry": 0.07, "Vzz_axis": "along a (towards a neighbouring Ir)", "contact_hyperfine_field_T": null}}, "mean_isomer_shift_mm_per_s": 2.5}, "ground_state": {"method": "r²SCAN", "program": "dft", "energy_above_hull_meV_per_atom": 52, "magnetic_order": "antiferromagnetic"}, "notes_on_the_results": {"notes": ["The parameters are for atoms at rest. Velocities are for the γ ray of 73 keV. The splitting has the sign of eQVzz, for the ground level's tabulated quadrupole moment Q of +751 mb (Stone, IAEA, INDC(NDS)-0833, 2021). A site's number counts its element's sites in the structure's order.", "At Ir1 the calculation gives a contact hyperfine field of zero.", "At Ir2 the calculation gives a contact hyperfine field of zero.", "At Ir3 the calculation gives a contact hyperfine field of size 0.2 T.", "By Löwdin's projections in the DFT code, Ir1's d orbitals hold 7.97 electrons, and dxy + dx²−y² − (dxz + dyz)/2 − dz² is +0.02, with z along the axis of Vzz; Ir2's d orbitals hold 7.98 electrons, and dxy + dx²−y² − (dxz + dyz)/2 − dz² is +0.04, with z along the axis of Vzz; Ir3's d orbitals hold 7.98 electrons, and dxy + dx²−y² − (dxz + dyz)/2 − dz² is +0.05, with z along the axis of Vzz. These counts move charge from anions to cations, so they compare only between sites with like neighbours, and to about 0.03 electron. A positive imbalance makes Vzz more positive, but uneven p orbitals, which aren't counted, often outweigh it.", "The isomer shift is against Ir metal, from the density at the nucleus by a straight line that is fitted to the measured shifts of 7 sites. So few sites make the known error itself unsure, and five of them are complex ions, which we calculated in salts of our own choice.", "The remaining notes are on the crystal's structure and ground state.", "In its magnetic order, a distortion shifts atoms by up to 0.02 Å, which is averaged out in the structure that is given."]}, "run_times": {"this_property": ["r²SCAN single point with electric field gradients (24 atoms, 420 k-points, spin-polarised): 18 min on 16 vCPUs (Intel Xeon).", "r²SCAN single point with electric field gradients on a coarser k-mesh as a check (24 atoms, 192 k-points, spin-polarised): 9.4 min on 16 vCPUs (Intel Xeon).", "r²SCAN single point, 2 runs (24 atoms, 192 k-points, spin-polarised): 3.6 to 16 min each on 16 vCPUs (AMD EPYC).", "Together these used 12 vCPU-hours."]}}